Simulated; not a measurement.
{"formula": "CuPdZr2F11", "space_group": "C2/m", "property": "band gap", "method": {"name": "HSE06, without phonons or spin–orbit coupling", "program": "dft", "known_error": "In our one test on a magnet of a 4d or 5d metal HSE06's gap was about 2 eV wider than the measured one, and in 44 magnetic insulators of 3d metals it missed by 0.7 eV on average."}, "notes": ["The least direct gap is taken within one spin.", "Coordinates of k are in the reciprocal axes of the conventional cell.", "The remaining notes are on the crystal's structure and ground state.", "Without a U, r²SCAN can turn an insulating oxide or halide with moments into a metal.", "r²SCAN can give a metal moments that are too large, or that the real one lacks, and can choose the wrong order."], "caution": "The crystal's structure or ground state is in some doubt; see the notes after the results.", "values": {"band_gap_eV": 0.32, "gap_type": "indirect", "valence_top_at": "zone-boundary point k = (0.5, 0.5, −0.5)", "conduction_bottom_at": "zone-boundary point k = (0, 0, 0.5)", "least_direct_gap_eV": 0.44, "least_direct_gap_at": "zone-boundary point k = (0.5, 0.5, −0.5)"}, "structure": {"cell": {"a": 9.119, "b": 6.835, "c": 7.897, "beta": 116.16}, "sites": [["Cu", "2a", 0, 0, 0], ["Pd", "2c", 0, 0, 0.5], ["Zr", "4i", 0.4856, 0, 0.2251], ["F", "2d", 0, 0.5, 0.5], ["F", "4g", 0, 0.3306, 0], ["F", "4i", 0.2384, 0, 0.0981], ["F", "4i", 0.2737, 0, 0.6495], ["F", "8j", -0.0181, 0.2114, 0.2844]], "relaxed_in": "r²SCAN", "starting_structure": "a calculated one from the Open Quantum Materials Database"}, "ground_state": {"method": "r²SCAN", "program": "dft", "energy_above_hull_meV_per_atom": 99, "band_gap_eV": 0.0, "magnetic_order": "ferromagnetic", "kind_of_order_is_decided_in_this_method": false}, "notes_on_the_results": {"notes": ["Both edges belong to the minority spin.", "The remaining notes are on the crystal's structure and ground state.", "The magnetic order is undecided, since the lowest states are too close to rank with confidence.", "The ground state's Fermi level lies about 0.2 eV above a gap of about 0.7 eV, with 1 electron between them for every 15 atoms, and about 0.6 eV below a gap of about 1.6 eV, with 2 holes between them for every 15 atoms."]}, "run_times": {"this_property": ["HSE06 single point with band energies, 2 runs (15 atoms, 75 k-points, spin-polarised): 75 s (bands at 7 k-points) and 1.7 min (bands at 15 k-points) on 16 vCPUs (AMD EPYC).", "PBEsol+U single point, 2 runs (15 atoms, 12 k-points, spin-polarised): 11 to 12 s each on 4 vCPUs (AMD EPYC).", "PBEsol+U search for the lowest filling of the orbitals (15 atoms, 12 k-points, spin-polarised, light settings): 41 s on 4 vCPUs (AMD EPYC).", "HSE06 single point with band energies (15 atoms, 75 k-points, bands at 15 k-points, spin-polarised): 18 min on 16 vCPUs (AMD EPYC).", "Together these used 5.7 vCPU-hours."]}}